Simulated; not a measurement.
{"formula": "TlAtCl4", "space_group": "Fddd", "property": "electric field gradients and quadrupole couplings", "method": {"name": "r²SCAN+rVV10", "program": "dft", "known_error": "In our tests on 74 crystals, 83 quadrupole couplings of various elements lay typically 10% from the measured ones, and within 25% four times in five, though small ones can be far off."}, "notes": ["The gradients are for atoms at rest. Vzz is the tensor's principal value of largest size. A coupling is the size of eQVzz/h, for the isotope's tabulated quadrupole moment Q (Stone, IAEA, INDC(NDS)-0833, 2021).", "Spin–orbit coupling is left out, which can move the gradients at and beside Tl and At. In our tests it moved some heavy elements' by next to nothing, and Bi's in Bi₂Se₃ by over half.", "We haven't compared a gradient at Tl and At with measurement, so the known error doesn't cover it.", "The remaining notes are on the crystal's structure and ground state.", "Nearly all the compounds of At from which the hull is built are copies of like elements' compounds, so a missing competing phase is likelier than usual.", "Spin–orbit coupling, left out unless a result names it, is strong in At. In our r²SCAN tests it raised four astatides' formation energies by 0.2 eV per At atom, lowered KAtF₄'s by as much, and narrowed the astatides' gaps by up to 0.9 eV.", "Without spin–orbit coupling, the gap in r²SCAN+rVV10 of a halide of Tl or Pb is typically about 10% too narrow."], "values": {"sites": {"Tl": {"Vzz_1e21_V_per_m2": -4.24, "asymmetry": 0.0}, "At": {"Vzz_1e21_V_per_m2": -423, "asymmetry": 0.01}, "Cl": {"Vzz_1e21_V_per_m2": 20.1, "asymmetry": 0.2, "Vzz_axis": "towards a neighbouring At", "isotope": "35Cl", "quadrupole_coupling_size_MHz": 39.6, "highest_NQR_line_MHz": 20.0}}}, "structure": {"origin_choice": 2, "cell": {"a": 9.023, "b": 12.372, "c": 14.005}, "sites": [["Tl", "8a", 0.125, 0.125, 0.125], ["At", "8b", 0.125, 0.125, 0.625], ["Cl", "32h", 0.0769, 0.3598, 0.0057]], "relaxed_in": "r²SCAN+rVV10", "starting_structure": "a guess, made by putting other elements into another crystal's structure, with its cell estimated from like compounds, by learned potentials and a fit to DFT's volumes"}, "ground_state": {"method": "r²SCAN+rVV10", "program": "dft", "energy_above_hull_meV_per_atom": 0, "magnetic_order": "none"}, "notes_on_the_results": {"notes": ["By Löwdin's projections, Cl's p orbital along the axis of Vzz holds 1.57 electrons, and the two across it 1.92 each on average. These counts move charge from anions to cations, so they compare only between sites with like neighbours, and to about 0.03 electron. In our tests such counts followed large changes of a gradient, but not always those of about 10%."]}, "run_times": {"this_property": ["r²SCAN+rVV10 single point with electric field gradients (12 atoms, 105 k-points): 43 s on 4 vCPUs (Intel Xeon).", "r²SCAN+rVV10 single point (12 atoms, 105 k-points): 53 s on 4 vCPUs (Intel Xeon).", "Together these used 6.4 vCPU-minutes."]}}